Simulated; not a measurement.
{"formula": "CaScAsO", "space_group": "Pmma", "property": "a calculation that gave no result", "of": {"calculation": "the electrons' response", "settings": {"functional": "hse06"}}, "method": {"name": "the electrons' response in HSE06, for the crystal as relaxed in r²SCAN", "program": "dft"}, "caution": "The crystal's structure or ground state is in some doubt; see the notes after the results.", "structure": {"cell": {"a": 6.12, "b": 4.042, "c": 6.67}, "sites": [["Ca", "2e", 0.25, 0, 0.346], ["Sc", "2b", 0, 0.5, 0], ["As", "2e", 0.25, 0, 0.7945], ["O", "2f", 0.25, 0.5, 0.2037]], "relaxed_in": "r²SCAN", "starting_structure": "a calculated one from the Open Quantum Materials Database"}, "ground_state": {"method": "r²SCAN", "program": "dft", "energy_above_hull_meV_per_atom": 75, "magnetic_order": "none"}, "notes_on_the_results": {"notes": ["The hybrid's run starts from a semilocal one with whole bands filled, and that did not reach self-consistency, as can happen where it has no gap.", "The remaining notes are on the crystal's structure and ground state.", "In r²SCAN, a gap as narrow as this crystal's is often half the real one, or less."]}, "run_times": {"this_calculation": ["HSE06 single point (8 atoms, 54 k-points): 19 s on 16 vCPUs (Intel Xeon).", "HSE06 DFPT permittivity and Born charges with their ground state, with its SCF unconverged, 2 runs (8 atoms, 54 k-points): 12 to 15 s each on 16 vCPUs (Intel Xeon).", "Together these used 12 vCPU-minutes."]}}